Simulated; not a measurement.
{"property": "hyperfine couplings of a paramagnetic defect, as ESR and ENDOR would see them", "host": "wurtzite AlN", "formula": "AlN", "defect": "Mg on a site of Al next to Zn on a site of Al", "symbol": "Mg_Al–Zn_Al", "charge": 0, "spin_S": "1", "method": "Every coupling is calculated by DFT, and not measured, in the plane-wave PAW program VASP 6.6.1 (a patched build), with the tensors as in Szász, Hornos, Marsman and Gali (Phys. Rev. B 88, 075202). Each is under its method's name: the screened hybrid HSE06; DD-PBE0, an unscreened hybrid with a share of 1/ε∞ = 0.236 of exact exchange (with ε∞ from r²SCAN in our DFT code); the meta-GGA r²SCAN; or the GGA PBEsol. With less exact exchange a trapped carrier tends to spread further. The cell has 160 sites, on r²SCAN's lattice from our DFT code, with the Γ point alone, a cutoff of 405 eV and the PAW files Al_GW, Mg_pv, N and Zn_GW. The starting structure and the spin came from an earlier search over sites, shapes and spins, in r²SCAN and HSE06 in our DFT code. HSE06 relaxed it at that spin, aiming at forces under 0.05 eV/Å. Each method was then made self-consistent at that one structure and spin, from HSE06's orbitals. To show the one k-point's error, which is probably smaller in the hybrids, PBEsol was also run on a 2×2×2 Monkhorst–Pack mesh. The contact term includes VASP's perturbative term for the core's polarisation at N, which VASP finds with a GGA's potential in every method. It leaves out the frozen core's polarisation at Al, Mg and Zn. No zero-field splitting is given, since this method can't give one for spins on heavier atoms or on separate anions. The calculation is scalar-relativistic, with no spin–orbit coupling, and so has no g shift and no orbital term. It has no vibrations either. Nuclear spins, moments and abundances are from EasySpin's table, after Stone (IAEA INDC(NDS)-0658 and 0650). For Zn the quadrupole moment is from Stone's later table (INDC(NDS)-0833).", "lab_check": "For nuclei other than transition-metal guests' own, the method passed its check against 73 measured couplings of 45 centres: HSE06's median error in a coupling's size was 7%, with 65 within 30%. DD-PBE0's was 7%, r²SCAN's 10% and PBEsol's 19%. HSE06's median error in 16 measured quadrupole couplings' sizes was 8%, and 58 of 71 centres had the point group of their source's model. Signs weren't checked, and many of the measured values were read from abstracts or from others' tables. Another 8 measured centres have no finished calculation.", "known_error": "In tests in HSE06 on a few centres, the largest coupling of the atom with the most spin changed by up to 7% in a cell twice as large (5 centres, in SiC, AlN, Si₃N₄ and HfO₂), by up to 3% with a higher cutoff and finer grids (9 centres), and by under 1% when relaxed further (10). In the first two of those tests, weaker couplings changed by up to 11% and 6%. All of those were at the Γ point. For five more centres in smaller cells of InGaZnO₄, In₂O₃ and ZnO, three of them at a mean-value point, the higher cutoff and finer grids changed none by over 4%. In narrower gaps the spin reaches further, and the errors are larger: for Se⁺ in Si, in PBEsol, 512 sites on a mesh changed the nearest Si's coupling by about 20%, and a weaker one by over a factor of two. Each PAW file was tested on a few small radicals or free ions, against all-electron X2C in PySCF in the same functional, with the coupling's operator by our own code. Each isotope below has VASP's error in a for the worst test with s-like spin, and for the worst with pure p or d spin, whose a comes from polarisation alone, where there was such a test. Those errors are percentages of the all-electron HSE06 value, and a positive one lies on the side away from zero. With p or d spin, much of r²SCAN's and PBEsol's difference from HSE06 in a is this error in the core's treatment, so b and the atoms' spins compare the functionals more fairly. The field gradients weren't tested in that way. Quadrupole couplings of B, Zn, Ga, Ge and In may be somewhat off. Searching 61 defects again, with three times the random moves, found a lower state at 7 of their 183 stable charges (4%).", "definitions": "Couplings are for H = S·A·I, with the state's whole spin S, and include the sign of the isotope's magnetic moment. The isotropic part a is the contact term. The axial part b is half of the dipolar principal value of largest size, so an axial tensor has a + 2b along its axis and a − b across it. At g = 2, 28.0 MHz splits a line by 1 mT. Vzz is the electric field gradient's principal value of largest size, and η is |Vxx − Vyy|/|Vzz|. In the methods other than HSE06, b and Vzz are from the principal values whose axes lie nearest to HSE06's. An atom's spin is the net spin, in electrons, of all the space that is nearer to it than to any other atom, so a vacancy's is shared among its neighbours. The parts by angular momentum are those within its PAW sphere, which misses much of a diffuse orbital and can take in some of a neighbour's. Places are in Å from the defect's middle. They and the axes are in the Cartesian frame of the primitive cell below. A small v is a vacancy.", "notes": ["The a of Zn is rough here, as it leaves out the core's polarisation. VASP's term for that is 11% of it in PBEsol.", "The quadrupole coupling of Al may be somewhat too small, through its PAW file."], "structure_in_HSE06": {"in_words": "One Zn lies on a 4-fold site of Al, with 4 N at 1.93 to 2.13 Å. One Mg lies on a 4-fold site of Al, with 4 N at 2.00 to 2.06 Å. Those two atoms are 3.19 Å apart.", "atoms_as_element_x_y_z_spin": ["Zn -0.84 -0.49 -1.26 0.10", "Mg 0.84 0.49 1.26 0.01", "N -0.74 -2.35 -1.80 0.13", "N -2.40 0.53 -1.80 0.13", "N 2.46 -0.52 0.67 0.00", "N 0.78 2.40 0.67 0.00", "N 0.77 0.45 3.31 0.07", "N -0.89 -0.51 0.79 0.65", "N 0.94 0.55 -1.82 0.59"]}, "spin_on_all_atoms_by_element": {"HSE06": {"Al": 0.0, "Mg": 0.01, "N": 1.89, "Zn": 0.1}, "DD-PBE0": {"Al": 0.0, "Mg": 0.01, "N": 1.89, "Zn": 0.1}, "r²SCAN": {"Al": 0.01, "Mg": 0.01, "N": 1.88, "Zn": 0.11}, "PBEsol": {"Al": 0.04, "Mg": 0.01, "N": 1.83, "Zn": 0.11}, "PBEsol on the mesh": {"Al": 0.05, "Mg": 0.01, "N": 1.82, "Zn": 0.12}}, "isotopes": {"⁶⁷Zn": {"I": "5/2", "γ/2π_MHz/T": 2.669, "Q_barn": 0.122, "natural_abundance_percent": 4.1, "tests_on_radicals": {"with s-like spin": {"all_electron_a_in_HSE06_MHz": 577, "VASP's_error_percent": {"HSE06": -2, "r²SCAN": -1, "PBEsol": 0}}, "VASP's_error_in_b_in_HSE06_percent": 3}}, "²⁵Mg": {"I": "5/2", "γ/2π_MHz/T": -2.608, "Q_barn": 0.199, "natural_abundance_percent": 10.0, "tests_on_radicals": {"with s-like spin": {"all_electron_a_in_HSE06_MHz": -177, "VASP's_error_percent": {"HSE06": 0, "r²SCAN": -6, "PBEsol": 0}}, "VASP's_error_in_b_in_HSE06_percent": 1}}, "¹⁴N": {"I": "1", "γ/2π_MHz/T": 3.078, "Q_barn": 0.02044, "natural_abundance_percent": 99.632, "tests_on_radicals": {"with s-like spin": {"all_electron_a_in_HSE06_MHz": 127, "VASP's_error_percent": {"HSE06": 2, "r²SCAN": 13, "PBEsol": 5}}, "with pure p spin": {"all_electron_a_in_HSE06_MHz": 26.2, "VASP's_error_percent": {"HSE06": 6, "r²SCAN": 67, "PBEsol": 22}}, "VASP's_error_in_b_in_HSE06_percent": 3}}, "²⁷Al": {"I": "5/2", "γ/2π_MHz/T": 11.103, "Q_barn": 0.1466, "natural_abundance_percent": 100.0, "tests_on_radicals": {"with s-like spin": {"all_electron_a_in_HSE06_MHz": 640, "VASP's_error_percent": {"HSE06": -1, "r²SCAN": -5, "PBEsol": 0}}, "with pure p spin": {"all_electron_a_in_HSE06_MHz": -118, "VASP's_error_percent": {"HSE06": 4, "r²SCAN": 11, "PBEsol": -4}}, "VASP's_error_in_b_in_HSE06_percent": 0}}}, "about_the_shells": "No symmetry was imposed on the runs. The approximate point group has those of the crystal's operations that keep the nearby atoms within 0.07 Å (0.2 Å in a flexible network, if its bonds match), and the main spins and their couplings within 15%, in HSE06 or on a mesh if one was run. Spins and tensors are averaged over it, since the supercell and its k-point often have less symmetry than the defect. Where they split like nuclei by more than that, the group found is too low. A shell is the nuclei of one element that lie about as far from the defect's middle and whose principal values match within about 5% of the largest, by symmetry or by chance. Its values are their mean, and its place, neighbours and axis are those of one of them. Only the defect's own atoms, those with the most spin and the most strongly coupled are given, and none that lies nearly as close to the defect's image in the next cell. The values are for one frozen structure, whose spin can be gathered on fewer atoms than ESR finds. A real centre that hops or tunnels between like distortions shows their average, and one on another of the host's sites may differ.", "approximate_point_group": "Cs", "shells": [{"nucleus": "⁶⁷Zn", "count": 1, "role": "the defect's own", "place_Å": "-0.84 -0.49 -1.26", "from_the_nearest_atom_with_the_most_spin_Å": 2.06, "neighbours": "4 N at 1.93 to 2.13 Å", "spin_on_each_atom": {"HSE06": 0.102, "DD-PBE0": 0.103, "r²SCAN": 0.112, "PBEsol": 0.114, "PBEsol on the mesh": 0.119}, "spin_in_its_sphere_in_HSE06": {"s": -0.027, "p": 0.055, "d": 0.085}, "isotropic_a_MHz": {"HSE06": -61.8, "DD-PBE0": -61.4, "r²SCAN": -51.8, "PBEsol": -24.1, "PBEsol on the mesh": -24.9}, "axial_b_MHz": {"HSE06": 3.83, "DD-PBE0": 3.86, "r²SCAN": 3.89, "PBEsol": 3.44, "PBEsol on the mesh": 3.75}, "principal_values_in_HSE06_MHz": [-68.6, -62.5, -54.1], "axis_of_b_in_HSE06": "-0.51 -0.30 0.81", "quadrupole_coupling_eQVzz/h_MHz": {"HSE06": -32.9, "DD-PBE0": -32.8, "r²SCAN": -29.7, "PBEsol": -25.5, "PBEsol on the mesh": -26.6}, "η_in_HSE06": 0.77}, {"nucleus": "²⁵Mg", "count": 1, "role": "the defect's own", "place_Å": "0.84 0.49 1.26", "from_the_nearest_atom_with_the_most_spin_Å": 2.06, "neighbours": "4 N at 2.00 to 2.06 Å", "spin_on_each_atom": {"HSE06": 0.006, "DD-PBE0": 0.006, "r²SCAN": 0.006, "PBEsol": 0.011, "PBEsol on the mesh": 0.011}, "spin_in_its_sphere_in_HSE06": {"s": -0.002, "p": 0.002, "d": 0.003}, "isotropic_a_MHz": {"HSE06": 2.42, "DD-PBE0": 2.39, "r²SCAN": 2.18, "PBEsol": 1.85, "PBEsol on the mesh": 1.78}, "axial_b_MHz": {"HSE06": -0.52, "DD-PBE0": -0.52, "r²SCAN": -0.46, "PBEsol": -0.47, "PBEsol on the mesh": -0.48}, "principal_values_in_HSE06_MHz": [2.97, 2.9, 1.38], "axis_of_b_in_HSE06": "0.82 0.47 0.33", "quadrupole_coupling_eQVzz/h_MHz": {"HSE06": 8.36, "DD-PBE0": 8.31, "r²SCAN": 8.07, "PBEsol": 7.44, "PBEsol on the mesh": 7.55}, "η_in_HSE06": 0.64}, {"nucleus": "¹⁴N", "count": 1, "role": "the one with the most spin in HSE06", "place_Å": "-0.89 -0.51 0.79", "neighbours": "2 Al at 1.88 Å, 1 Mg at 2.06 Å and 1 Zn at 2.06 Å", "spin_on_each_atom": {"HSE06": 0.654, "DD-PBE0": 0.651, "r²SCAN": 0.589, "PBEsol": 0.509, "PBEsol on the mesh": 0.53}, "spin_in_its_sphere_in_HSE06": {"s": 0.014, "p": 0.44}, "isotropic_a_MHz": {"HSE06": 7.58, "DD-PBE0": 7.21, "r²SCAN": 16.0, "PBEsol": 5.65, "PBEsol on the mesh": 5.89}, "core's_part_of_a_in_HSE06_MHz": -15.9, "axial_b_MHz": {"HSE06": 13.8, "DD-PBE0": 13.8, "r²SCAN": 11.2, "PBEsol": 7.01, "PBEsol on the mesh": 7.65}, "principal_values_in_HSE06_MHz": [35.3, -8.46, -4.08], "axis_of_b_in_HSE06": "0.34 0.19 0.92", "quadrupole_coupling_eQVzz/h_MHz": {"HSE06": 5.44, "DD-PBE0": 5.42, "r²SCAN": 4.47, "PBEsol": 3.08, "PBEsol on the mesh": 3.33}, "η_in_HSE06": 0.01}, {"nucleus": "¹⁴N", "count": 1, "place_Å": "0.94 0.55 -1.82", "from_the_nearest_atom_with_the_most_spin_Å": 3.36, "neighbours": "3 Al at 1.92 to 1.93 Å and 1 Zn at 2.13 Å", "spin_on_each_atom": {"HSE06": 0.589, "DD-PBE0": 0.585, "r²SCAN": 0.488, "PBEsol": 0.362, "PBEsol on the mesh": 0.374}, "spin_in_its_sphere_in_HSE06": {"s": 0.013, "p": 0.392}, "isotropic_a_MHz": {"HSE06": 7.57, "DD-PBE0": 7.23, "r²SCAN": 14.0, "PBEsol": 4.11, "PBEsol on the mesh": 4.32}, "core's_part_of_a_in_HSE06_MHz": -14.1, "axial_b_MHz": {"HSE06": 13.8, "DD-PBE0": 13.8, "r²SCAN": 11.6, "PBEsol": 7.91, "PBEsol on the mesh": 8.25}, "principal_values_in_HSE06_MHz": [35.2, -6.53, -6.02], "axis_of_b_in_HSE06": "0.82 0.47 -0.33", "quadrupole_coupling_eQVzz/h_MHz": {"HSE06": 5.36, "DD-PBE0": 5.34, "r²SCAN": 4.47, "PBEsol": 3.29, "PBEsol on the mesh": 3.45}, "η_in_HSE06": 0.04}, {"nucleus": "²⁷Al", "count": 2, "place_Å": "-0.78 -2.31 1.31", "from_the_nearest_atom_with_the_most_spin_Å": 1.88, "neighbours": "4 N at 1.88 to 1.89 Å", "spin_on_each_atom": {"HSE06": -0.002, "DD-PBE0": -0.002, "r²SCAN": -0.002, "PBEsol": 0.003, "PBEsol on the mesh": 0.003}, "spin_in_its_sphere_in_HSE06": {"s": -0.003, "p": -0.005, "d": 0.004}, "isotropic_a_MHz": {"HSE06": -12.6, "DD-PBE0": -12.5, "r²SCAN": -12.2, "PBEsol": -9.52, "PBEsol on the mesh": -9.65}, "axial_b_MHz": {"HSE06": 0.53, "DD-PBE0": 0.54, "r²SCAN": 0.55, "PBEsol": 0.73, "PBEsol on the mesh": 0.76}, "principal_values_in_HSE06_MHz": [-13.2, -13.0, -11.5], "axis_of_b_in_HSE06": "-0.03 0.97 -0.26", "quadrupole_coupling_eQVzz/h_MHz": {"HSE06": 2.72, "DD-PBE0": 2.72, "r²SCAN": 2.58, "PBEsol": 2.57, "PBEsol on the mesh": 2.62}, "η_in_HSE06": 0.83}, {"nucleus": "²⁷Al", "count": 2, "place_Å": "2.41 -0.50 -1.17", "from_the_nearest_atom_with_the_most_spin_Å": 3.84, "neighbours": "4 N at 1.84 to 1.92 Å", "spin_on_each_atom": {"HSE06": -0.002, "DD-PBE0": -0.002, "r²SCAN": -0.002, "PBEsol": 0.002, "PBEsol on the mesh": 0.001}, "spin_in_its_sphere_in_HSE06": {"s": -0.003, "p": -0.004, "d": 0.004}, "isotropic_a_MHz": {"HSE06": -12.2, "DD-PBE0": -12.1, "r²SCAN": -10.8, "PBEsol": -7.72, "PBEsol on the mesh": -7.35}, "axial_b_MHz": {"HSE06": 0.56, "DD-PBE0": 0.56, "r²SCAN": 0.39, "PBEsol": 0.28, "PBEsol on the mesh": 0.28}, "principal_values_in_HSE06_MHz": [-12.9, -12.7, -11.1], "axis_of_b_in_HSE06": "0.88 -0.44 0.20", "quadrupole_coupling_eQVzz/h_MHz": {"HSE06": 5.67, "DD-PBE0": 5.66, "r²SCAN": 4.9, "PBEsol": 4.37, "PBEsol on the mesh": 4.4}, "η_in_HSE06": 0.42}, {"nucleus": "²⁷Al", "count": 1, "place_Å": "0.79 0.46 -3.75", "from_the_nearest_atom_with_the_most_spin_Å": 4.94, "neighbours": "4 N at 1.88 to 1.93 Å", "spin_on_each_atom": {"HSE06": 0.0, "DD-PBE0": 0.0, "r²SCAN": 0.0, "PBEsol": 0.003, "PBEsol on the mesh": 0.003}, "spin_in_its_sphere_in_HSE06": {"s": -0.002, "p": -0.003, "d": 0.004}, "isotropic_a_MHz": {"HSE06": -10.1, "DD-PBE0": -10.0, "r²SCAN": -8.86, "PBEsol": -5.74, "PBEsol on the mesh": -5.74}, "axial_b_MHz": {"HSE06": 0.66, "DD-PBE0": 0.66, "r²SCAN": 0.55, "PBEsol": 0.53, "PBEsol on the mesh": 0.58}, "principal_values_in_HSE06_MHz": [-10.8, -10.8, -8.8], "axis_of_b_in_HSE06": "0.09 0.05 0.99", "quadrupole_coupling_eQVzz/h_MHz": {"HSE06": 6.35, "DD-PBE0": 6.34, "r²SCAN": 5.54, "PBEsol": 4.89, "PBEsol on the mesh": 4.97}, "η_in_HSE06": 0.03}, {"nucleus": "¹⁴N", "count": 2, "place_Å": "-0.74 -2.35 -1.80", "from_the_nearest_atom_with_the_most_spin_Å": 3.18, "neighbours": "3 Al at 1.86 to 1.89 Å and 1 Zn at 1.93 Å", "spin_on_each_atom": {"HSE06": 0.135, "DD-PBE0": 0.135, "r²SCAN": 0.139, "PBEsol": 0.132, "PBEsol on the mesh": 0.13}, "spin_in_its_sphere_in_HSE06": {"s": 0.004, "p": 0.098}, "isotropic_a_MHz": {"HSE06": 2.3, "DD-PBE0": 2.21, "r²SCAN": 3.8, "PBEsol": 1.47, "PBEsol on the mesh": 1.5}, "core's_part_of_a_in_HSE06_MHz": -3.59, "axial_b_MHz": {"HSE06": 2.58, "DD-PBE0": 2.58, "r²SCAN": 2.44, "PBEsol": 2.09, "PBEsol on the mesh": 2.13}, "principal_values_in_HSE06_MHz": [7.46, -1.38, 0.82], "axis_of_b_in_HSE06": "0.34 0.81 0.49", "quadrupole_coupling_eQVzz/h_MHz": {"HSE06": 1.35, "DD-PBE0": 1.36, "r²SCAN": 1.27, "PBEsol": 1.13, "PBEsol on the mesh": 1.15}, "η_in_HSE06": 0.32}], "agreement_between_methods": {"about": "Each is against HSE06. The overlap is 1 − Σ|s − s′|/Σ(|s| + |s′|) over all atoms, and is 1 where their spins are the same. The counts and the mean are over the shells above that have a principal value of 5 MHz or more in HSE06, and the mean is of the changes' sizes, in the principal value whose axis lies nearest to that of HSE06's largest. DD-PBE0 has nearly HSE06's share of exact exchange in this host, so their agreement is little test.", "DD-PBE0": {"overlap_of_the_atoms'_spins": 1.0, "shells_with_the_same_sign_of_a": "7 of 7", "same_strongest_shell": true, "mean_change_in_the_largest_principal_value_percent": 1}, "r²SCAN": {"overlap_of_the_atoms'_spins": 0.92, "shells_with_the_same_sign_of_a": "7 of 7", "same_strongest_shell": true, "mean_change_in_the_largest_principal_value_percent": 11}, "PBEsol": {"overlap_of_the_atoms'_spins": 0.81, "shells_with_the_same_sign_of_a": "7 of 7", "same_strongest_shell": true, "mean_change_in_the_largest_principal_value_percent": 39}}, "host_crystal": {"space_group": "P6_3mc", "primitive_cell_Å": ["3.1071 0.0000 0.0000", "-1.5536 2.6908 0.0000", "0.0000 0.0000 4.9789"], "supercell_matrix": [[-4, 0, 0], [1, -2, 2], [2, 5, 0]], "nearest_image_Å": 12.4}, "run_times": ["a rough start in PBEsol or PBEsol+U, an HSE06 relaxation, and the couplings in HSE06 and then in the three other methods, and in PBEsol on a mesh, in VASP (160 atoms): 3,418 s on 16 vCPUs (AMD EPYC)."]}